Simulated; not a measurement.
{"formula": "BaSr2F6", "space_group": "I4/mmm", "property": "point defect", "of": {"defect": "interstitial Ba"}, "method": {"name": "DD-RSH-CAM supercell at one k-point, with the atoms held where r²SCAN left them after a search in PBEsol, and corrected for its size", "program": "VASP 6.6.1, with our DFT code for the band gap and the permittivities, and pydefect 0.10.1 for the correction"}, "notes": ["Each charge's spin was chosen at a k-point that splits degenerate levels, and in PBEsol unless another came close there, so a higher one may be the true one. Only its likeliest places were calculated, so a lower one may have been missed. Only the nearest neighbours are listed, so longer bonds may be left out.", "In our tests on seven alkali halides, DD-RSH-CAM's gap was within 0.45 eV of the measured one in five, and 0.8 and 1.3 eV too wide in the two fluorides. So this gap may be too wide, and levels may lie nearer one edge or both than is given.", "The remaining notes are on the crystal's structure and ground state.", "The gap of a halide in r²SCAN is typically 25 to 35% too narrow, by our tests."], "caution": "Some of these results are doubtful; see the notes after them.", "structure": {"cell": {"a": 4.177, "c": 17.895}, "sites": [["Ba", "2a", 0, 0, 0], ["Sr", "4e", 0, 0, 0.3295], ["F", "4d", 0, 0.5, 0.25], ["F", "8g", 0, 0.5, 0.0904]], "relaxed_in": "r²SCAN", "starting_structure": "a calculated one from the Alexandria database"}, "values": {"host_band_gap_eV": 12.49, "stable_charges": [2, 1], "further_charges_may_be_stable": true, "transition_levels": [{"charges": "+2/+1", "above_valence_band_eV": 10.12, "below_conduction_band_eV": 2.36}]}, "ground_state": {"method": "r²SCAN", "program": "our DFT code", "energy_above_hull_meV_per_atom": 14, "magnetic_order": "none"}, "notes_on_the_results": {"notes": ["Charges from +2 to −4 were calculated, in a supercell of 81 atoms whose images lie 12.5 Å apart. There, at one mean-value k-point, away from Γ, VASP relaxed 18 defect structures with PBEsol, and then, with r²SCAN, the best at each charge that the defect held. A relaxation stops, often at its first step in the second functional, once it is predicted to gain under 4 meV more in the first or 8 meV in the second, and that gain is counted. One that runs out of steps may have up to 50 meV left. The size correction (after Kumagai and Oba) uses a static permittivity of 7.1.", "VASP then ran DD-RSH-CAM on seven of the defect's structures and on the perfect cell, with the atoms held. Those are the states that were stable in r²SCAN or might become so, and the hybrid hasn't tested any other charge. The valence-band top is the perfect cell's highest level, moved by r²SCAN's step from its k-point to the true top, and the gap of 12.5 eV is DD-RSH-CAM's by our DFT code. DD-RSH-CAM's share of exact exchange falls from 100% at short range to 45% at long range, which is the inverse of the crystal's electronic permittivity, and is half way between at 0.3 Å.", "The study in r²SCAN has these doubts. At a charge of −2, but for the move of the conduction-band bottom to HSE06's, electrons are bound hardly more deeply than in the perfect crystal, if at all, and may lie on the host. So that charge isn't counted. A charge more negative than 0 would be unusual for this defect, and isn't counted. By this method an electron also traps itself in the perfect crystal, by perhaps 0.64 eV, so no more than the rest of its depth binds it to the defect. Whether a charge more negative than +1 is stable isn't known, since that turns on an energy that this method can't give. The hybrid ran only on its structures, so a level beside a charge of −1 and −2 isn't settled here either.", "As the Fermi level rises through the gap, the defect's charge seems to go from +2 to +1, then −1, then −2, then −3. (+2/+1) lies 10.12 eV above the valence-band top and 2.36 eV below the conduction-band bottom. (+1/−1) isn't settled, and came out 11.01 eV above the valence-band top and 1.47 eV below the conduction-band bottom. It takes more than one electron at once (negative U), and there the charge 0 lies 0.12 eV higher. (−1/−2) isn't settled, and came out 11.28 eV above the valence-band top and 1.20 eV below the conduction-band bottom. (−2/−3) isn't settled, and came out 11.86 eV above the valence-band top and 0.62 eV below the conduction-band bottom.", "Counting from the valence-band top, the study from r²SCAN's energies, in HSE06's gap of 8.7 eV, has (+2/+1) at 6.70 eV; (+1/−1) unsettled at 8.04 eV; (−1/−2) at 8.34 eV. That puts (+2/+1) 1.96 eV and (−1/−2) 0.33 eV below HSE06's conduction-band bottom. That study's energy at a charge of +1 isn't plain r²SCAN's, whose self-interaction tends to spread a carrier. The trapped electron's energy is taken from its orbital, as calculated in the same structure without that carrier. Not all of that study's levels are settled.", "At a charge of +2, it has 8 F at 2.55 Å. At a charge of +1, with one unpaired electron and 73% of the atoms' spin on one Sr and four Ba, it has 8 F at 2.53 to 2.59 Å. At a charge of −1, with one unpaired electron and 59% of the atoms' spin on four Ba, it has 8 F at 2.61 to 2.66 Å. At a charge of −2, with two unpaired electrons and 72% of the atoms' spin on seven Ba, it has 8 F at 2.64 Å. At a charge of −3, with one unpaired electron and 57% of the atoms' spin on five Ba, it has 8 F at 2.64 Å.", "At a charge of −2, DD-RSH-CAM leaves a force of 0.7 eV/Å, net of any in the perfect cell, on an atom, so that state might gain up to some tenths of an eV by relaxing. With self-interaction taken out, the study in r²SCAN traps an electron 1.96 eV from the conduction-band bottom, at a charge of +1. Methods can differ by half an eV or more on such a carrier, even on one structure.", "At a charge of −1 or −2 or −3 the defect has more electrons than its kind usually holds. The extra electrons may be trapped on the host's atoms beside it, and no run shows whether they would be lower if trapped far away.", "In r²SCAN another spin lay about as low at a charge of −2. The hybrid wasn't run with that spin, so such a charge may be more stable than it seems here."], "on_the_method": {"known_error": "This sort of defect wasn't checked systematically, but donors' levels deeper than 0.1 eV were 0.4 eV from measured ones on average, and anion vacancies' 0.2 eV."}}, "run_times": {"this_property": ["Our DFT code, r²SCAN DFPT permittivity and Born charges with their ground state (9 atoms, 64 k-points, further k-points of its own for the field's response): 15 s on 4 vCPUs (AMD EPYC).", "Our DFT code, RPA@r²SCAN dielectric matrix at one q-point with its ground state (9 atoms, 9 k-points, 651 empty bands, 150 eV screening cutoff): 9 s on 16 vCPUs (AMD EPYC).", "Our DFT code, DD-RSH-CAM single point (9 atoms, 75 k-points): 23 s on 16 vCPUs (Intel Xeon).", "Our DFT code, DD-RSH-CAM's screened stand-in single point with band energies (9 atoms, 75 k-points, bands at 4 k-points): 43 s on 16 vCPUs (Intel Xeon).", "Our DFT code, r²SCAN single point (9 atoms, 64 k-points): 6 s on 4 vCPUs (AMD EPYC).", "Our DFT code, HSE06 single point with band energies (9 atoms, 75 k-points, bands at 4 k-points): 39 s on 16 vCPUs (AMD EPYC).", "Our DFT code, r²SCAN single point with band energies (9 atoms, 147 k-points, bands at 4 k-points): 7 s on 4 vCPUs (AMD EPYC).", "Our DFT code, r²SCAN DFPT Γ-point phonons, permittivity and Born charges with their ground state (9 atoms, 64 k-points, further k-points of its own for the field's response): 15 s on 16 vCPUs (AMD EPYC).", "pydefect, finite-size charge corrections, 33 runs: 2 to 4 s each on 4 vCPUs, summing to 77 s.", "Its runs, timed or not, include those on the perfect crystal, and the semilocal search for the defect's structures."]}}